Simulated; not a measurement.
{"formula": "NaLi2TiCl6", "space_group": "P1", "property": "relaxed structure and formation energy", "method": {"name": "r²SCAN+U (U = 1.4 eV on Ti)", "program": "dft", "known_error": "On oxides and halides with a U in our tests, it missed measured formation enthalpies by 0.03 eV per atom and volumes by 1% on average. Its competing phases and elements may have used any of our builds. Put on one zero, their energies agreed within 0.13 meV per atom in nine of ten, but about one magnetic run in fifty ended in another state."}, "notes": ["A learned potential took the relaxation's first steps, and DFT finished it. No distortion of lower symmetry was looked for, except any that an order of spins or orbitals brings, so the crystal may be unstable against one.", "The hull is built from a list of measured and predicted phases of these elements, in the same method. Most of those were relaxed by a learned potential and then loosely by DFT, which in a few left the potential's cell as it was.", "The energies of the metals with a U, and of O₂, F₂ and Cl₂, each have a shift that is fitted to measured formation enthalpies.", "A label such as Li1 counts that element's sites, in the structure's order.", "The formation energy is relative to bcc Na, bcc Li, Ti's fitted energy and Cl₂'s fitted energy.", "Our list of phases has no other structure of this formula, so none was compared.", "In our tests on five chlorides and bromides, the gap in r²SCAN with a U was up to 1.5 eV too narrow.", "r²SCAN+U can choose the wrong magnetic order, or give one to a crystal that really has none.", "A U can give moments to a compound with one d electron that really has none, as it does the metal SrVO₃, and VO₂, whose ions really pair.", "With a U, an order of the d orbitals can distort a crystal far more than it really does."], "caution": "Some of these results are doubtful; see the notes after them.", "structure": {"cell": {"a": 6.394, "b": 6.428, "c": 6.994, "alpha": 90.49, "beta": 116.89, "gamma": 119.6}, "sites": [["Na", "1a", 0, 0, 0], ["Li", "1a", 0.5906, 0.2942, 0.8907], ["Li", "1a", 0.6173, 0.815, 0.4207], ["Ti", "1a", 0.9829, 0.4912, 0.4696], ["Cl", "1a", 0.1193, 0.2405, 0.6906], ["Cl", "1a", 0.1267, 0.4341, 0.2168], ["Cl", "1a", 0.4567, 0.8854, 0.69], ["Cl", "1a", 0.5252, 0.0967, 0.213], ["Cl", "1a", 0.789, 0.6933, 0.2156], ["Cl", "1a", 0.814, 0.5715, 0.6925]], "relaxed_in": "r²SCAN+U (U = 1.4 eV on Ti)", "before_relaxation": {"source": "a calculated one from the Alexandria database", "space_group": "R3", "cell": {"a": 6.49, "c": 17.952}, "sites": [["Na", "3a", 0, 0, 0], ["Li", "3a", 0, 0, 0.1945], ["Li", "3a", 0, 0, 0.7034], ["Ti", "3a", 0, 0, 0.5111], ["Cl", "9b", 0.0184, 0.3451, 0.1052], ["Cl", "9b", 0.051, 0.6924, 0.2623]]}}, "values": {"formation_energy_eV_per_atom": -1.987, "energy_above_hull_meV_per_atom": 11, "band_gap_eV": 1.75, "gap_is_direct": true, "least_direct_gap_eV": 1.75, "density_g_per_cm3": 2.32, "volume_Å3_per_atom": 21.27, "magnetic_order": "ferromagnetic", "kind_of_order_is_decided_in_this_method": false, "net_moment_μB_per_formula_unit": 1.0, "dimensions_of_bonding": 3, "is_polar": true, "nearest_neighbours_Å": {"Ti–Cl": 2.43, "Li–Cl": 2.46, "Na–Cl": 2.69}, "neighbours": {"Na": "6 Cl at 2.69 to 2.84 Å [NaCl₆ octahedron, angles 81 to 100°]", "Li1": "6 Cl at 2.50 to 2.76 Å [LiCl₆ octahedron, uneven bonds, angles 74 to 100°]", "Li2": "6 Cl at 2.46 to 2.73 Å [LiCl₆ octahedron, uneven bonds, angles 81 to 98°]", "Ti": "6 Cl at 2.43 to 2.47 Å [TiCl₆ octahedron, angles 85 to 95°]", "Cl1, Cl2, Cl3, Cl4, Cl5 and Cl6": "1 Ti at 2.43 to 2.47 Å, 2 Li at 2.46 to 2.76 Å and 1 Na at 2.69 to 2.84 Å"}, "shortest_distances_of_other_pairs_Å": {"Li–Ti": 3.45, "Na–Li": 3.45}, "lowest_mixture_of_other_formulas": [{"formula": "LiCl", "space_group": "Fm-3m", "share_of_atoms": 0.4, "formation_energy_eV_per_atom": -2.059, "structure_is_from": "the Materials Project"}, {"formula": "TiCl3", "space_group": "P-1", "share_of_atoms": 0.4, "formation_energy_eV_per_atom": -1.892, "structure_is_from": "the Materials Project"}, {"formula": "NaCl", "space_group": "Fm-3m", "share_of_atoms": 0.2, "formation_energy_eV_per_atom": -2.086, "structure_is_from": "the Materials Project"}], "energy_above_that_mixture_meV_per_atom": 11}, "notes_on_the_results": {"notes": ["The lowest orders that were compared lie within 1 meV per magnetic atom of each other, so in this method the crystal would order only below about 10 K, if at all, unless other pairs of spins couple more strongly.", "The crystal's relaxation began in space group R3 with 10 atoms in the primitive cell, and didn't keep that symmetry.", "Through its 6 Cl, Na shares a face with 1 Li, edges with 3 Li, and corners with 3 Li and 6 Ti. Through its 6 Cl, Li1 shares a face with 1 Ti, edges with 3 Na, and corners with 6 Li (Li–Cl–Li 126 to 140°) and 3 Ti. Through its 6 Cl, Li2 shares a face with 1 Na, edges with 3 Ti, and corners with 3 Na and 6 Li (Li–Cl–Li 126 to 140°). Through its 6 Cl, Ti shares a face with 1 Li, edges with 3 Li, and corners with 6 Na and 3 Li.", "The magnetic order is undecided, since the lowest states are too close to rank with confidence.", "The gap depends on the order: in r²SCAN+U and on the same k-points, another state, with opposed spins and no net moment, has a gap that is 0.12 eV wider.", "Occupations of the d shells' natural orbitals, out of 1 for each spin, with U = 1.4 eV on Ti: Ti, majority 0.99, 0.26, 0.23, 0.10 × 2 and minority 0.23, 0.22, 0.09, 0.08, 0.06.", "The electrons with a U may settle in several states, and this is the lowest that a search found in this cell. The orbitals with a U have less symmetry than the starting structure, and the atoms were free to follow.", "The band gap is direct, at the zone-boundary point k = (0.5, −0.5, 0). Both edges of the gap belong to the majority spin. Here k is in the reciprocal axes of the conventional cell."]}, "run_times": {"relaxation_and_ground_state": ["The learned potential PET-MAD, first guess at the structure, which DFT may not use (10 atoms): 17 s on 4 vCPUs (AMD EPYC).", "r²SCAN+U single point (10 atoms, 4×4×4 k-mesh, spin-polarised): 38 s on 4 vCPUs (Intel Xeon).", "r²SCAN+U search for the lowest filling of the orbitals, 3 runs (10 atoms, spin-polarised, light settings): from 19 s (12 k-points) to 3.1 min (16 k-points) on 4 vCPUs (Intel Xeon), summing to 4.7 min.", "r²SCAN+U single point, 18 runs (10 atoms): from 13 s (3×3×3 k-mesh, light settings) to 74 s (4×4×4 k-mesh, spin-polarised) on 4 vCPUs (Intel Xeon), summing to 12 min.", "r²SCAN+U single point, 8 runs (20 atoms, spin-polarised): from 9 s (18 k-points, light settings) to 96 s (108 k-points) on 16 vCPUs (Intel Xeon), summing to 3.2 min.", "r²SCAN+U relaxation, 5 runs (10 atoms, spin-polarised): from 18 s (4×4×4 k-mesh, 5 steps) to 63 s (48 k-points, 9 steps) on 16 vCPUs (Intel Xeon), summing to 3.8 min.", "r²SCAN+U single point with band energies, 3 runs (10 atoms, 216 k-points, spin-polarised): from 20 s (bands at 30 k-points) to 51 s (bands at 198 k-points) on 16 vCPUs (Intel Xeon), summing to 98 s.", "Together these used 3.5 vCPU-hours."]}}